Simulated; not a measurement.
{"formula": "SrCaGa", "space_group": "Pnma", "property": "plasma frequency and Fermi velocity", "method": {"name": "r²SCAN", "program": "The DFT code and BoltzTraP2 26.3.1", "known_error": "In our tests on 28 metals, its plasma frequencies missed the measured ones by 13% in the median and were mostly too high, most of all in the magnets Fe and FeSn, at 1.7 and 2.6 times the measured."}, "notes": ["BoltzTraP2 interpolated the bands from 644 irreducible k-points. The sums over the Fermi surface are at 300 K, without spin–orbit coupling. The plasma frequency is Drude's, unscreened. All electrons are taken to have one mean free path λ, which isn't calculated. Correlations that make electrons heavier are left out."], "values": {"plasma_frequency_eV": 3.77, "rms_fermi_velocity_1e5_m_per_s": 5.56, "resistivity_times_mean_free_path_1e-16_ohm_m2": 20.3, "lowest_plasma_frequency_eV": 3.03, "highest_plasma_frequency_eV": 4.14, "resistivity_times_mean_free_path_along_best_axis_1e-16_ohm_m2": 17.6, "resistivity_times_mean_free_path_along_worst_axis_1e-16_ohm_m2": 26.3}, "structure": {"cell": {"a": 7.661, "b": 3.808, "c": 13.866}, "sites": [["Sr", "4c", 0.1366, 0.25, 0.1135], ["Ca", "4c", 0.125, 0.25, 0.373], ["Ga", "4c", 0.1201, 0.25, 0.7562]], "relaxed_in": "r²SCAN", "starting_structure": "a calculated one from the Alexandria database"}, "ground_state": {"method": "r²SCAN", "program": "dft", "energy_above_hull_meV_per_atom": 63, "magnetic_order": "none"}, "notes_on_the_results": {"notes": ["The plasma frequency is 4.14 eV along b, 4.05 along a and 3.03 along c, with a root mean square of 3.77. On their own k-mesh, these sums have 0.59 states per eV and atom at the Fermi level.", "The resistivity times λ is 17.6 × 10⁻¹⁶ Ω m² along b, 19.0 along a and 26.3 along c, with a harmonic mean of 20.3.", "The remaining notes are on the crystal's structure and ground state.", "Another structure of this formula, one from Alexandria in space group Pnma too but with its atoms arranged differently, lies 40 meV per atom below the crystal."]}, "run_times": {"this_property": ["r²SCAN single point with band energies, 7 runs (12 atoms, 112 k-points): from 14 s (bands at 48 k-points) to 55 s (bands at 255 k-points) on 16 vCPUs (Intel Xeon), summing to 4.6 min.", "BoltzTraP2, band interpolation and Boltzmann transport, 4 runs (12 atoms, 10 bands): from 4 s (112 irreducible k-points) to 12 s (644 irreducible k-points) on 4 vCPUs (AMD EPYC), summing to 30 s.", "Together these used 76 vCPU-minutes."]}}